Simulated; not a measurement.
{"formula": "CaYPd2Ga2", "space_group": "P-3m1", "property": "plasma frequency and Fermi velocity", "method": {"name": "r²SCAN", "program": "The DFT code and BoltzTraP2 26.3.1", "known_error": "In our tests on 28 metals, its plasma frequencies missed the measured ones by 13% in the median and were mostly too high, most of all in the magnets Fe and FeSn, at 1.7 and 2.6 times the measured."}, "notes": ["BoltzTraP2 interpolated the bands from 523 irreducible k-points. The sums over the Fermi surface are at 300 K, without spin–orbit coupling. The plasma frequency is Drude's, unscreened. All electrons are taken to have one mean free path λ, which isn't calculated. Correlations that make electrons heavier are left out."], "structure": {"cell": {"a": 4.412, "c": 7.391}, "sites": [["Ca", "1a", 0, 0, 0], ["Y", "1b", 0, 0, 0.5], ["Pd", "2d", "1/3", "2/3", 0.2746], ["Ga", "2d", "1/3", "2/3", 0.7347]], "relaxed_in": "r²SCAN", "starting_structure": "a calculated one from the Alexandria database"}, "values": {"plasma_frequency_eV": 5.41, "rms_fermi_velocity_1e5_m_per_s": 6.46, "resistivity_times_mean_free_path_1e-16_ohm_m2": 11.4, "lowest_plasma_frequency_eV": 4.04, "highest_plasma_frequency_eV": 5.98, "resistivity_times_mean_free_path_along_best_axis_1e-16_ohm_m2": 9.76, "resistivity_times_mean_free_path_along_worst_axis_1e-16_ohm_m2": 17.4}, "ground_state": {"method": "r²SCAN", "program": "dft", "energy_above_hull_meV_per_atom": 43, "magnetic_order": "none"}, "notes_on_the_results": {"notes": ["The plasma frequency is 5.98 eV in the ab plane and 4.04 along c, with a root mean square of 5.41. On their own k-mesh, these sums have 0.56 states per eV and atom at the Fermi level.", "The resistivity times λ is 9.76 × 10⁻¹⁶ Ω m² in the ab plane and 17.4 along c, with a harmonic mean of 11.4."]}, "run_times": {"this_property": ["r²SCAN single point with band energies, 2 runs (6 atoms, 450 k-points): 16 s (bands at 82 k-points) and 22 s (bands at 211 k-points) on 4 vCPUs (AMD EPYC).", "r²SCAN single point with band energies, 3 runs (6 atoms, 450 k-points): from 11 s (bands at 523 k-points) to 13 s (bands at 320 k-points) on 16 vCPUs (AMD EPYC), summing to 36 s.", "BoltzTraP2, band interpolation and Boltzmann transport, 3 runs (6 atoms, 6 bands): from 10 s (82 irreducible k-points) to 13 s (523 irreducible k-points) on 4 vCPUs (Intel Xeon), summing to 33 s.", "Together these used 14 vCPU-minutes."]}}